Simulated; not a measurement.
{"formula": "K2ScPuTe4", "space_group": "P2/m", "property": "refractive index and optical absorption", "method": {"name": "r²SCAN+rVV10 by independent particles, moved to HSE06's gap, without excitons, local fields, phonons or spin–orbit coupling", "program": "dft", "known_error": "We have no test on magnets, and in our tests on 54 other crystals with direct gaps over 1.2 eV, it missed the refractive index measured below the gap by 3% on average."}, "notes": ["In a magnet one shift for all transitions is crude, and those within an ion's own shell, which colour many such crystals, are missing. With Pu, spin–orbit coupling could lower the edge by anything from almost nothing to about 1.2 eV, and no value from this spectrum is corrected for that. If p, d or f levels of Pu and Te form a band edge, spin–orbit coupling mixes them, which can brighten a weak or forbidden transition, though not one that parity forbids, and can shrink the spread between polarisations. r²SCAN+rVV10 misplaces the f levels of Pu, so the transitions from or to them are unreliable.", "Spin–orbit coupling, which is left out, splits a partly filled f shell, and may change the gap and this spectrum markedly.", "The onsets share the error of HSE06's gap. We have no test on such magnets, and in our tests on four magnetic dioxides of actinides HSE06 missed the measured gap by 0.3 eV on average.", "The remaining notes are on the crystal's structure and ground state.", "A partly filled 5f shell has several states in r²SCAN, and a calculation can end in one that is up to 0.1 eV per atom above the lowest, with another gap and another ranking of the magnetic orders.", "With moments on an open 5f shell, the gap in r²SCAN+rVV10 was typically one to two thirds of HSE06's in our tests, both without spin–orbit coupling, which may narrow them.", "r²SCAN+rVV10 can choose the wrong magnetic order, or give one to a crystal that really has none."], "caution": "Some of these results are doubtful; see the notes after them.", "values": {"refractive_index_at_long_wavelengths": 2.55, "electronic_permittivity": 6.48, "refractive_index_at_589_nm": 2.85, "refractive_index_at_589_nm_by_polarisation": {"perpendicular to the ab plane": 2.57, "along b": 2.88, "along a": 3.08}, "birefringence_at_long_wavelengths": 0.283, "birefringence_at_589_nm": 0.515, "abbe_number": null, "onset_of_direct_absorption_at_1_per_μm_eV": 1.92, "onset_above_band_gap_eV": 0.24, "onset_of_direct_absorption_at_10_per_μm_eV": 2.58, "direct_absorption_at_589_nm_per_μm": 1.3, "efficiency_of_an_ideal_solar_cell_0.5_μm_thick_by_direct_absorption_percent": 20.8}, "structure": {"cell": {"a": 7.733, "b": 4.414, "c": 8.44, "beta": 107.48}, "sites": [["K", "1a", 0, 0, 0], ["K", "1e", 0.5, 0.5, 0], ["Sc", "1f", 0, 0.5, 0.5], ["Pu", "1g", 0.5, 0, 0.5], ["Te", "2m", 0.2201, 0, 0.7033], ["Te", "2n", 0.2471, 0.5, 0.2897]], "relaxed_in": "r²SCAN+rVV10", "starting_structure": "a calculated one from the Alexandria database"}, "ground_state": {"method": "r²SCAN+rVV10", "program": "dft", "energy_above_hull_meV_per_atom": 12, "magnetic_order": "antiferromagnetic"}, "notes_on_the_results": {"notes": ["Every transition is moved up by 0.83 eV, which makes the least direct gap 1.68 eV, as in HSE06. That is also its band gap.", "The transition across r²SCAN+rVV10's least direct gap is forbidden or nearly so: its Kane energy 2|p|²/m is under 0.01 eV. The first transition at that point whose mean Kane energy is 1 eV or more lies 0.96 eV higher.", "Some polarisation reaches 1 per μm at 1.91 eV, and at 2.25 eV all of them do, a spread of 0.34 eV. The first polarisation lies along b and the last at 43° from c, 90° apart. In between, the strongest absorption falls back to 0.71 per μm, at 2.17 eV.", "Up to 9 eV, the mean ε₂, smoothed by 0.1 eV, has peaks of 0.57 at 2.0 eV, 6.3 at 3.5 eV, 5.9 at 4.2 eV and 7.5 at 7.0 eV.", "Light of 589 nm lies above the direct gap, so the index there is the real part of a complex one, which we haven't tested and which can change fast with the wavelength. The mean index rises by 0.4897 from 656 to 486 nm, for an Abbe number of 3.8, which doesn't count, since the crystal absorbs at or near those wavelengths.", "Sunlight (AM1.5G) offers 23.0 mA/cm² above the band gap of 1.68 eV, of which a film 500 nm thick on a mirror, with no reflection at its front, absorbs 16.4. With only the radiative loss of a perfect absorber with that gap, a film's efficiency would be 20.8%.", "The remaining notes are on the crystal's structure and ground state.", "The ground state's moments on plutonium are the spins alone, without the orbital moments that spin–orbit coupling brings. The real moments on plutonium, and their order, may be quite different, or they may vanish."]}, "run_times": {"this_property": ["HSE06 single point with band energies, 2 runs (16 atoms, 20 k-points, bands at 8 k-points, spin-polarised): 5.9 to 16 min each on 32 vCPUs (AMD EPYC).", "PBEsol+U single point, 2 runs (16 atoms, 6 k-points, spin-polarised): 11 to 71 s each on 4 vCPUs.", "PBEsol+U search for the lowest filling of the orbitals (16 atoms, 6 k-points, spin-polarised, light settings): 1.8 min on 4 vCPUs (AMD EPYC).", "r²SCAN+rVV10 single point with independent-particle optics, 2 runs (16 atoms, 72 k-points, spin-polarised): 3.3 min (1 k-point for the optics, 61 empty bands) and 23 min (128 empty bands, k·p interpolation between the k-points) on 16 vCPUs.", "Together these used 19 vCPU-hours."]}}